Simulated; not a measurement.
{"formula": "TiS2", "space_group": "P-3m1", "property": "a calculation that gave no result", "of": {"calculation": "a core-hole calculation", "settings": {"element": "Ti", "functional": "hse06"}}, "method": {"name": "a core-hole calculation in HSE06, for the crystal as relaxed in r²SCAN+rVV10", "program": "dft"}, "caution": "The crystal's structure or ground state is in some doubt; see the notes after the results.", "structure": {"cell": {"a": 3.411, "c": 5.74}, "sites": [["Ti", "1a", 0, 0, 0], ["S", "2d", "1/3", "2/3", 0.2448]], "relaxed_in": "r²SCAN+rVV10", "starting_structure": "a measured one from the Crystallography Open Database"}, "ground_state": {"method": "r²SCAN+rVV10", "program": "dft", "energy_above_hull_meV_per_atom": 0, "magnetic_order": "none"}, "notes_on_the_results": {"notes": ["The DFT code gave no binding energy, since with the hole the supercell's moments or occupations changed by more than it allows for a hole.", "The remaining notes are on the crystal's structure and ground state.", "In r²SCAN+rVV10, a gap as narrow as this crystal's is often half the real one, or less."]}, "run_times": {"this_calculation": ["HSE06 single point (3 atoms, 196 k-points): 6 s on 16 vCPUs (AMD EPYC).", "r²SCAN DFPT permittivity and Born charges with their ground state (3 atoms, 600 k-points, 2,048-point k-mesh for the density and further k-points of its own for the field's response): 2.5 min on 4 vCPUs (Intel Xeon).", "pydefect, image-charge correction: 1 s on 4 vCPUs (Intel Xeon).", "HSE06 ΔSCF core-level binding energy from a ground state and a spin-polarised core-hole run, with its final state rejected (54 atoms, 9 k-points): 11 min on 32 vCPUs (AMD EPYC).", "Together these used 6.0 vCPU-hours."]}}